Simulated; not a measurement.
{"formula": "YCoAl5", "space_group": "P4/mmm", "property": "plasma frequency and Fermi velocity", "method": {"name": "r²SCAN", "program": "The DFT code and BoltzTraP2 26.3.1", "known_error": "In our tests on 28 metals, its plasma frequencies missed the measured ones by 13% in the median and were mostly too high, most of all in the magnets Fe and FeSn, at 1.7 and 2.6 times the measured."}, "notes": ["BoltzTraP2 interpolated the bands from 168 irreducible k-points. The sums over the Fermi surface are at 300 K, without spin–orbit coupling. The plasma frequency is Drude's, unscreened. All electrons are taken to have one mean free path λ, which isn't calculated. Correlations that make electrons heavier are left out.", "The remaining notes are on the crystal's structure and ground state.", "r²SCAN puts the magnetic metals Cr, Fe and Co too low in energy beside many of their compounds, so one that has been made can seem unstable, most of all where that element is among its competing phases."], "values": {"plasma_frequency_eV": 4.47, "rms_fermi_velocity_1e5_m_per_s": 7.13, "resistivity_times_mean_free_path_1e-16_ohm_m2": 18.0, "lowest_plasma_frequency_eV": 2.9, "highest_plasma_frequency_eV": 5.08, "resistivity_times_mean_free_path_along_best_axis_1e-16_ohm_m2": 14.1, "resistivity_times_mean_free_path_along_worst_axis_1e-16_ohm_m2": 40.6}, "structure": {"cell": {"a": 4.18, "c": 6.837}, "sites": [["Y", "1a", 0, 0, 0], ["Co", "1b", 0, 0, 0.5], ["Al", "1c", 0.5, 0.5, 0], ["Al", "4i", 0, 0.5, 0.3127]], "relaxed_in": "r²SCAN", "starting_structure": "a calculated one from the Alexandria database"}, "ground_state": {"method": "r²SCAN", "program": "dft", "energy_above_hull_meV_per_atom": 12, "magnetic_order": "none"}, "notes_on_the_results": {"notes": ["The plasma frequency is 5.08 eV in the ab plane and 2.90 along c, with a root mean square of 4.47. On their own k-mesh, these sums have 0.26 states per eV and atom at the Fermi level.", "The resistivity times λ is 14.1 × 10⁻¹⁶ Ω m² in the ab plane and 40.6 along c, with a harmonic mean of 18.0."]}, "run_times": {"this_property": ["r²SCAN single point with band energies, 2 runs (7 atoms, 384 k-points): 5 s (bands at 75 k-points) and 10 s (bands at 168 k-points) on 4 vCPUs (AMD EPYC).", "r²SCAN single point with band energies (7 atoms, 384 k-points, bands at 320 k-points): 7 s on 16 vCPUs (AMD EPYC).", "BoltzTraP2, band interpolation and Boltzmann transport, 2 runs (7 atoms, 5 bands): 5 s (75 irreducible k-points) and 6 s (168 irreducible k-points) on 4 vCPUs (AMD EPYC).", "Together these used 3.6 vCPU-minutes."]}}